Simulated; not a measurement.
{"step": "Ta((CH3)3CN)* → Ta* + (CH3)3CN*", "face": "TaSi₂(10-12)", "about": "Part of a network of reactions for the thermal atomic layer deposition of TaSi2 on itself. The slab was cut from the crystal at rev-vdW-DF2's lattice (a = 4.800, c = 6.586 Å), and is 7.6 Å thick, with its lowest 52% of atoms held and Si outermost. In rev-vdW-DF2 it had the lowest surface energy of 24 endings of 6 low-index faces that aren't polar, each in its smallest cell, at chemical potentials midway between those of the film's equilibria with its two neighbouring solids. In rev-vdW-DF2's tests of this slab with Cl, CO and an adatom, a finer k-mesh than the energies' moved an energy of adsorption by up to 0.009 eV (0.6%), a wider cell (where the site was the same) by 0.01 eV (0.7%), and more held layers by 0.06 eV (3.8%), where the percentages are of those energies' mean size.", "method": "Plane-wave PAW DFT in our DFT code. rev-vdW-DF2 made the structures and vibrations, from starts that learned potentials proposed, and r²SCAN+rVV10, optB88-vdW and RPBE are single points on those structures. optB88-vdW is close kin to rev-vdW-DF2, so their agreement shows little, and RPBE has no dispersion, so it binds large fragments too weakly. A star marks what is adsorbed. Each fragment is alone in its cell on a clean face, where a film that grows is crowded and rough. Energies are electronic, with no zero-point energy unless they say so. The slab is Ta27Si60, with its lowest 45 atoms held, in a cell of 1.53 nm² by 25 Å, with a dipole correction. Its k-mesh is 2×2 shifted for structures and 3×3 shifted for energies, which are extrapolated from a Gaussian smearing of 0.2 eV. Each energy had a search for lower electronic states. rev-vdW-DF2's also tested for a magnet, and the other methods have spin only where it found one. Wavenumbers are with the slab held still, so by the reduced mass the stretch of a bond to one of its atoms is too low, by up to about half where that atom is much the lighter. Reactants and products are each at their lowest found, and apart, from runs that aren't among those timed here. Atoms count as bonded within 1.22 times the sum of their covalent radii plus 0.1 Å, and hollows of different stacking aren't told apart.", "search": "The learned potential PET-MAD began 18 scans and 40 guesses with the bonds half made, and refined the lowest, which it also tried at 24 other places. Another learned potential climbed from 32 copies of the lowest tops. DFT tried 1 of the lowest paths, and a lower one may exist. Moves between sites and conformers are taken to be faster than the step. One calculator jumped between all these structures, which is the likely cause of any warning on its trajectory's energy.", "known_errors": ["Against 15 barriers of small molecules on Ru, Rh, Ir and NiAl, derived from measurements (three are those of functionals that match molecular beams, one of them RPBE), the mean absolute error was 0.41 eV (46% of the mean size) in rev-vdW-DF2, 0.50 (55%) in r²SCAN+rVV10, 0.35 (39%) in optB88-vdW and 0.16 (18%) in RPBE. On average rev-vdW-DF2 put the 7 from the gas 0.56 eV (77%) too low, the 5 splittings on the surface 0.29 eV (31%) too low and the 3 recombinations 0.28 eV (22%) too high. In rev-vdW-DF2, 29 differences between them of over 0.2 eV (0.87 on average) were 58% off, and 86% had the right sign. So rev-vdW-DF2 missed our pass mark (0.2 eV and 25%, with differences under 50% off and 85% right in sign). RPBE met it. Trends between faces are barely tested. No measured case had a halogen, a precursor or a large ligand, or was on Mo or a silicide.", "In all 26 whole reactions that were checked against tabulated enthalpies (of metal halides, carbonyls and RuO₄), all four methods put the way from the gaseous precursor to the film too far uphill, by a mean 1.6 to 1.9 eV a molecule (47% to 57% of the mean size). Their spread doesn't show this error, and how it's shared among the steps is unknown.", "A random 162 steps were searched again on PET-MAD alone, about three times as hard and from another seed. In rev-vdW-DF2 its top was over 0.1 eV lower (about 14% of a typical barrier) in 24, and that much higher in 11. Only 10 of the lower ones were converged saddles that lead to the products, and those were at most 0.5 eV lower.", "As a test of the program alone, VASP made r²SCAN+rVV10 single points on the same structures for 1099 steps of smaller fragments without spin. Its barriers differed from our DFT code's by a mean 0.004 eV (0.6% of their mean size), and by at most 0.03."], "outcome": "The top is a saddle that was converged on DFT's forces, with a negative curvature along its mode. DFT relaxations from its two sides gave the structures before and after it. Those could stop at 0.05 eV/Å, so either may be a shelf and no true minimum.", "top_above_the_reactants_eV": {"rev-vdW-DF2": 1.14, "r²SCAN+rVV10": 1.26, "optB88-vdW": 1.07, "RPBE": 1.09, "range": "0.19 eV, 17% of their mean size (0.19 eV without RPBE)"}, "reaction_energy_eV": {"rev-vdW-DF2": 0.68, "r²SCAN+rVV10": 0.88, "optB88-vdW": 0.66, "RPBE": 0.83, "range": "0.22 eV, 29% of their mean size (0.22 eV without RPBE)", "signs": "agree"}, "rates": {"about": "By transition-state theory, at kT/h over the highest in free energy of the top and the two sides, with no tunnelling, diffusion or count of equivalent paths. Where two fragments meet, a constant is per site, and is to be multiplied by both coverages. The adsorbate's atoms vibrate harmonically on a rigid slab, with imaginary modes and those under 50 cm⁻¹ raised to that, which understates the entropy of what is loosely bound.", "°C": [200, 300, 400], "forward": {"rev-vdW-DF2_zero_point_change_to_the_top_eV": -0.01, "rev-vdW-DF2_prefactor_over_the_top_at_300_°C_per_s": "8.8e+12", "log10_rate_constant_per_s": {"rev-vdW-DF2": [0.9, 3.0, 4.5], "r²SCAN+rVV10": [-0.4, 1.9, 3.6], "optB88-vdW": [1.6, 3.6, 5.0], "RPBE": [1.4, 3.4, 4.9], "range": [2.0, 1.7, 1.4], "range_without_RPBE": [2.0, 1.7, 1.4]}}, "backward": {"rev-vdW-DF2_zero_point_change_to_the_top_eV": -0.01, "rev-vdW-DF2_prefactor_over_the_top_at_300_°C_per_s": "7.8e+12", "log10_rate_constant_per_s": {"rev-vdW-DF2": [8.1, 9.0, 9.6], "r²SCAN+rVV10": [8.9, 9.6, 10.1], "optB88-vdW": [8.6, 9.4, 9.9], "RPBE": [10.2, 10.7, 11.1], "range": [2.1, 1.7, 1.5], "range_without_RPBE": [0.8, 0.6, 0.5]}}}, "in_rev-vdW-DF2": {"apart": {"Ta((CH3)3CN)*": "Ta to 4 Si and 2 Ta; N to 1 Si and 1 Ta", "Ta*": "Ta to 5 Si and 2 Ta", "(CH3)3CN*": "N to 1 Si and 2 Ta"}, "along_the_path": {"before": {"eV_against_the_top_on_the_structures_mesh": -0.86, "parting_Ta1–N15_Å": 2.18, "bonded": "Ta to 5 Si and 2 Ta; N to 1 Si and 1 Ta"}, "top": {"eV_against_the_top_on_the_structures_mesh": 0.0, "parting_Ta1–N15_Å": 2.92, "bonded": "Ta to 6 Si and 3 Ta; N to 1 Si and 1 Ta"}, "after": {"eV_against_the_top_on_the_structures_mesh": -0.41, "parting_Ta1–N15_Å": 3.95, "bonded": "Ta to 5 Si and 3 Ta; N to 1 Si and 1 Ta"}}, "at_the_top": {"bonds_to_the_slab_Å": {"Ta1–Si(s)": [2.33, 2.57, 2.58, 2.79, 2.9, 3.11], "Ta1–Ta(s)": [2.83, 3.59, 3.62], "N15–Si(s)": [1.75], "N15–Ta(s)": [2.13]}, "own_bonds_Å": {"C2–C6": 1.53, "C6–C7": 1.53, "C6–C11": 1.53, "C6–N15": 1.49}, "bader_charge_e": -0.55, "bader_charges_e": {"Ta1": 0.71, "C2": 0.02, "C6": 0.35, "C7": 0.02, "C11": 0.02, "N15": -1.61}, "work_function_eV": {"clean": 4.94, "with_it": 4.31}, "d_band_centre_of_the_bonded_atoms_when_clean_eV": 0.6, "largest_move_of_a_slab_atom_Å": 0.69, "wavenumbers_cm-1": "51i 47 60 87 119 130 165 206 247 263 295 308 346 383 458 495 614 775 895 902 927 947 1007 1008 1152 1194 1211 1340 1344 1371 1403 1416 1421 1439 1441 1447 2851 2925 2931 2965 2994 3000 3005 3008 3014", "structure_Å": "Ta1 0.00 0.00 0.20; C2 1.07 3.18 2.98; H3 1.52 4.04 2.45; H4 1.11 3.38 4.06; H5 1.68 2.30 2.76; C6 -0.38 2.98 2.54; C7 -1.21 4.22 2.88; H8 -0.82 5.10 2.35; H9 -1.18 4.42 3.97; H10 -2.26 4.09 2.59; C11 -0.96 1.75 3.25; H12 -2.02 1.58 2.97; H13 -0.90 1.85 4.34; H14 -0.39 0.84 2.97; N15 -0.44 2.75 1.07; Si(s) -0.94 -1.40 -2.41; Si(s) -0.28 1.21 -1.76; Ta(s) 0.90 -3.00 -1.56; Ta(s) -2.65 -0.02 -0.80; Ta(s) 0.63 3.47 -0.63; Si(s) 2.31 -0.93 -0.48; Si(s) -1.33 -2.19 0.07; Si(s) 2.31 1.53 -0.10; Si(s) -1.83 2.25 0.13"}}, "run_times": ["a search for a fragment's poses with the learned potential PET-MAD (102 atoms): 1,146 s on 16 vCPUs (Intel Xeon).", "a search for a step's saddles with the learned potential PET-MAD (102 atoms): 1,733 s on 16 vCPUs (Intel Xeon).", "rev-vdW-DF2 search for a saddle and its ends in our DFT code, with the learned potential PET-MAD choosing the steps (102 atoms): 707 s on 16 vCPUs (AMD EPYC).", "rev-vdW-DF2 relaxation of a slab in our DFT code (87 atoms): 36 s on 16 vCPUs (AMD EPYC).", "rev-vdW-DF2 single point on a slab in our DFT code, with a search for lower electronic states, 3 runs (87 to 102 atoms): 24 to 468 s each on 16 vCPUs (AMD EPYC, Intel Xeon).", "r²SCAN+rVV10 single point on a slab in our DFT code, with a search for lower electronic states, 2 runs (87 to 102 atoms): 135 to 380 s each on 16 vCPUs (AMD EPYC, Intel Xeon).", "optB88-vdW single point on a slab in our DFT code, with a search for lower electronic states, 2 runs (87 to 102 atoms): 43 to 223 s each on 16 vCPUs (AMD EPYC, Intel Xeon).", "RPBE single point on a slab in our DFT code, with a search for lower electronic states, 2 runs (87 to 102 atoms): 48 to 84 s each on 16 vCPUs (AMD EPYC, Intel Xeon).", "searches for saddles and their ends with a learned potential, and not DFT (102 atoms): 33 s on one shared H100.", "rev-vdW-DF2 force constants of an adsorbate by finite differences in our DFT code, 3 runs (102 atoms): 812 to 3,369 s each on 16 vCPUs (AMD EPYC, Intel Xeon)."]}